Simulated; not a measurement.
{"film": "amorphous sp²-bonded BN", "guest": "Y", "charge": "+1", "method": "Plane-wave PAW DFT in our DFT code, at Γ, in fixed periodic cells with one added atom of the guest. Many starts were proposed by a learned potential, and r²SCAN found every structure here, with a cutoff of 330 eV, coarse grids and a held total spin. Energies are single points at those structures, with a free spin and the program's search for lower electronic states, in r²SCAN, r²SCAN+rVV10 and PBEsol at 570 eV, and in HSE06 and DD-PBE0 at 510 eV. (The cutoffs are smooth, and the program's warnings quote their upper ends, 10% higher.) Another method may prefer another site, spin or path than r²SCAN's. DD-PBE0 is PBE0 with 1/ε∞ of exact exchange, here 0.27. A full shell with a wide gap was tested for a magnetic state only in r²SCAN. There is no spin–orbit coupling, and no thermal or zero-point term. A cell's highest filled and lowest empty Kohn–Sham levels are given where they lie at the guest, shifted for its images, which can put them outside the gap.", "cells": "The film is modelled by 5 periodic cells, with no surface, which were chosen from 12 for a low energy and a wide gap. Each was built from chosen groups, with no dangling bond, by Wooten, Winer and Weaire's bond switching on our own rough springs, at a chosen 2.1 g/cm³, so its chemistry is assumed, and a deposited film has more defects. The learned potential PET-MAD-S 1.6 then relaxed each, with or without a brief anneal, and kept whichever of 20 or more local disturbances lowered it, and r²SCAN+rVV10 relaxed it to zero stress. This record uses 3 of them.", "check_against_measurements": "This film and charge haven't been checked. In the method's main check, which it missed, singly charged ions' barriers in SiO₂ and As₂Se₃ were about a quarter too low. Six looser comparisons were from 56% too low to 31% too high, and four disputed or doubtful measurements were missed by factors of 2 to 9.", "known_errors": "Cells' barriers scatter by a median 21% of their mean. A missed chain leaves a barrier too high, and a missed site too low. Searched twice as hard from another seed, 11 barriers under 2.8 eV moved by a mean of 7% (37% at worst). Higher ones are usually too high: 11 moved by a mean of 12% (39% at worst), mostly downwards. The RPA, at r²SCAN's structures, differed from 113 full shells' barriers by a mean of 4%, and VASP's r²SCAN from 14 barriers by 1%. In cells four times as large, 9 barriers at charge +1 moved by a mean of 1.4%, and 3 other saddles weren't found again. Real films have rarer and deeper traps, and other defects, than a few small cells do.", "film_alone": {"atoms_in_a_cell": {"B": 66, "N": 66}, "density_g_per_cm3": 2.14, "r²SCAN_permittivity_at_Γ_as_a_median_of_three_cells": {"static": 5.74, "optical": 3.69}, "gap_at_Γ_eV": {"r²SCAN": 2.53, "r²SCAN+rVV10": 2.5, "PBEsol": 1.99, "HSE06": 3.39, "DD-PBE0": 4.33}, "flaws_summed_over_these_cells": {"B with 4 bonds": 2}}, "definitions": "A cell's barrier is the highest top on the lowest chain of hops found that takes the guest from its lowest site to a site at least 10 Å away, and counts from the lowest site. The search, in r²SCAN, pulled the guest from the low sites in many directions, ran elastic bands between some of them, converged the saddles that mattered, and relaxed to both sides of each. The other methods were run only at the first site and r²SCAN's one or two highest tops, so they can miss their own highest. It's that atom's own barrier, with no field and no other defect. The charge is the whole cell's, and the barrier has no correction for its images. The film's strain energy is that of its atoms as they stand, with the guest taken away, over the untouched film. Its lasting change compares the last site with the first, each emptied and relaxed. Two of the film's atoms count as bonded up to 0.33 Å over their covalent radii's sum, unless both are Si, Ge, B or P and they share two or more N, O or C neighbours. A bond is listed as broken or made only if their distance also changes by over 0.5 Å, and a metal's contacts with metals, Si or Ge aren't listed.", "this_charge's_mean_energy_over_the_stablest_at_mid-gap_eV": {"r²SCAN": 0.0, "HSE06": 0.0}, "methods_spread_percent_of_r²SCAN's": 9, "methods_agree_on_the_cells'_order": true, "by_cell": {"cell 1": {"search": "5 paths that a learned potential proposed, 171 pulls (36 of them drawing together atoms of the film that had lost a bond) and 11 bands met 106 sites and 17 converged saddles, in 14,134 force calls, of which the last 7,429 gained little or nothing.", "r²SCAN": {"lowest_site": {"film's_bonds_changed": {"broken": {"B–N": 3}, "made": {"B–N": 4}}, "neighbours_Å": "N 2.45, N 2.48, N 2.52, B 2.57, B 2.84, N 2.87, N 2.92", "guest's_Bader_charge_e": 2.0, "cell's_moment_μB": 0, "highest_filled_level": {"over_the_film's_valence_edge_eV": -0.32, "share_on_the_guest": 0.21}, "film's_strain_energy_eV": 2.23, "atoms_within_3.6_Å_of_the_guest_xyz": "N -1.35 1.67 -1.19; N -2.17 -0.73 0.96; N 0.38 0.30 -2.47; B 0.20 2.29 1.15; B -0.03 -1.14 -2.60; B 2.10 -0.82 1.73; B -0.40 1.54 -2.36; N 2.28 -1.67 0.51; N -1.11 -2.69 -0.32; N 2.43 0.58 1.62; B -1.97 -2.25 0.77; B -1.82 -0.84 2.41; B -2.82 1.42 -1.21; B -1.24 3.09 -0.65; N 1.28 -1.73 -2.64; B 1.76 -0.35 -2.91; N -0.91 -2.01 2.65; N -1.33 -1.75 -2.66; N -0.62 3.36 0.59; N 1.43 -1.23 2.91; B 1.85 -2.94 -0.02; B -3.44 -0.59 0.15; N -3.39 0.04 -1.14"}, "highest_top": {"distance_from_the_lowest_site_Å": 2.2, "film's_bonds_changed_since_then": {"broken": {"B–N": 5}, "made": {"B–N": 4, "B–B": 1}}, "neighbours_Å": "N 2.33, N 2.33, B 2.40, B 2.48, N 2.49, N 2.56, N 2.58, N 2.58, B 2.69", "guest's_Bader_charge_e": 2.1, "cell's_moment_μB": 0, "lowest_empty_level": {"over_the_film's_valence_edge_eV": 0.7, "share_on_the_guest": 0.2}, "film's_strain_energy_eV": 5.06, "atoms_within_3.6_Å_of_the_guest_xyz": "N -1.49 1.74 0.43; N 1.52 -1.45 1.00; B -1.87 -1.46 0.35; B -0.39 2.43 -0.33; N -2.02 -0.51 1.38; N 2.51 0.32 -0.37; N -0.71 -2.42 0.53; N 1.01 2.37 0.25; B 2.32 -1.13 -0.21; N -2.09 -1.15 -1.07; B 2.19 1.47 0.55; B -2.52 0.77 0.89; B 0.65 -2.62 0.90; N -0.26 0.71 3.13; B 2.01 -1.08 2.42; B -1.81 -2.62 -1.42; N -0.57 3.08 -1.57; N 2.59 -1.99 -1.36"}, "hops": [{"top_eV": 2.53, "top_is": "the highest point of a pull or a band, as no saddle converged", "neighbours_at_the_top_Å": "B 2.36, N 2.43, N 2.50, B 2.53, B 2.60, N 2.63, N 3.17", "next_site_eV": 0.25, "neighbours_there_Å": "N 2.43, N 2.52, B 2.60, N 2.60, N 2.86, N 2.91, B 2.96", "guest_moves_Å": 0.1, "film's_largest_move_Å": 0.6}, {"top_eV": 2.41, "neighbours_at_the_top_Å": "N 2.35, N 2.40, N 2.79, B 2.83, N 2.86, B 2.90, B 2.94", "next_site_eV": 1.14, "neighbours_there_Å": "N 2.36, N 2.42, B 2.43, N 2.47, N 2.59, N 2.80", "guest_moves_Å": 0.7, "film's_largest_move_Å": 1.8, "lesser_sites_passed": 2}, {"top_eV": 4.0, "neighbours_at_the_top_Å": "N 2.33, N 2.33, B 2.40, B 2.48, N 2.49, N 2.56, N 2.58, N 2.58, B 2.69", "next_site_eV": 0.98, "neighbours_there_Å": "N 2.22, N 2.39, N 2.50, N 2.58, N 2.60, N 2.69, B 2.69, N 2.71", "guest_moves_Å": 6.6, "film's_largest_move_Å": 1.2, "lesser_sites_passed": 3}, {"top_eV": 3.58, "neighbours_at_the_top_Å": "N 2.21, N 2.22, N 2.38, N 2.60, B 2.67, N 2.74", "next_site_eV": 0.47, "neighbours_there_Å": "N 2.17, N 2.33, N 2.45, N 2.46, N 2.53, N 2.59, B 2.61, N 2.61", "guest_moves_Å": 0.4, "film's_largest_move_Å": 2.2, "lesser_sites_passed": 2}, {"top_eV": 3.32, "neighbours_at_the_top_Å": "N 2.21, N 2.42, N 2.50, N 2.77, N 2.77, B 2.84, N 2.94, B 3.12", "next_site_eV": 1.84, "neighbours_there_Å": "N 2.32, N 2.39, B 2.52, N 2.53, B 2.66, N 2.72, N 3.03", "guest_moves_Å": 2.4, "film's_largest_move_Å": 1.5, "lesser_sites_passed": 4}, {"top_eV": 3.13, "top_is": "the highest point of a pull or a band, as no saddle converged", "neighbours_at_the_top_Å": "N 2.14, N 2.33, N 2.50, N 2.92, N 2.95", "next_site_eV": 2.47, "neighbours_there_Å": "N 2.12, N 2.31, N 2.40, B 3.26", "guest_moves_Å": 1.8, "film's_largest_move_Å": 0.8}], "film's_bonds_changed_at_the_end": {"broken": {"B–N": 6}, "made": {"B–N": 5, "B–B": 1}}, "lasting_change_in_the_film_eV": -0.08}}, "cell 2": {"search": "10 paths that a learned potential proposed, 207 pulls (36 of them drawing together atoms of the film that had lost a bond) and 6 bands met 111 sites and 39 converged saddles, in 15,406 force calls, of which the last 8,116 gained little or nothing.", "r²SCAN": {"lowest_site": {"film's_bonds_changed": {"broken": {"B–N": 3}, "made": {"B–B": 1, "B–N": 4}}, "neighbours_Å": "N 2.35, N 2.36, N 2.39, N 2.42, N 2.68, B 2.71", "guest's_Bader_charge_e": 2.15, "cell's_moment_μB": 0, "film's_strain_energy_eV": 0.9, "atoms_within_3.6_Å_of_the_guest_xyz": "N -2.32 -0.10 0.35; N -1.21 1.99 -0.38; N 0.53 -1.33 1.91; N -1.10 -1.63 -1.41; N 2.43 1.14 -0.14; B 2.37 0.24 -1.29; B -0.36 -2.70 -0.71; B -2.51 1.23 -0.31; B -0.57 2.68 0.84; B -2.55 -1.10 -0.85; N 2.42 -1.18 -1.11; B 1.67 2.36 -0.39; N 0.85 2.93 0.69; B -0.56 -1.30 -2.80; B 1.52 -1.98 -1.92; N 1.84 0.69 -2.50; B -0.30 -1.01 3.08; B 1.97 -1.45 2.15; N -0.59 -3.15 0.67; B -2.80 -0.06 1.80; B 0.18 -2.87 1.81; N 0.88 -1.45 -3.07; N 0.86 -3.14 -1.32; N -1.77 -0.87 2.99"}, "highest_top": {"distance_from_the_lowest_site_Å": 4.4, "film's_bonds_changed_since_then": {"broken": {"B–B": 1, "B–N": 3}, "made": {"B–N": 1, "B–B": 1}}, "neighbours_Å": "N 2.06, N 2.34, N 2.42, B 2.45, N 2.72, B 2.75", "guest's_Bader_charge_e": 2.04, "cell's_moment_μB": 0, "film's_strain_energy_eV": 3.46, "atoms_within_3.6_Å_of_the_guest_xyz": "N 1.66 0.62 -1.05; N -2.22 0.75 -0.08; N -1.62 -1.18 1.35; B -0.25 -1.59 1.84; B 1.46 2.00 -0.61; B -2.19 -0.02 -1.33; B 2.54 -0.33 -0.36; B -2.32 0.10 1.23; N 2.04 -1.79 -0.05; B 0.96 -2.49 0.67; N 0.06 2.72 -0.56; B -1.93 -2.01 0.20; N -2.19 -1.40 -1.06; N 0.55 -1.00 2.78; B -0.95 2.84 0.50; N -1.67 0.46 -2.59; N -0.81 2.58 1.90; N 2.49 2.51 0.17; B -2.95 2.03 -0.30"}, "hops": [{"top_eV": 2.83, "neighbours_at_the_top_Å": "N 2.16, N 2.23, N 2.24, N 2.27, N 2.40, B 2.40", "next_site_eV": 0.71, "neighbours_there_Å": "N 2.29, N 2.48, N 2.52, N 2.58, B 2.63, B 2.72, N 2.76, N 3.05", "guest_moves_Å": 6.7, "film's_largest_move_Å": 0.6, "lesser_sites_passed": 1}, {"top_eV": 3.64, "neighbours_at_the_top_Å": "N 2.15, N 2.25, N 2.26, N 2.27, N 2.38, B 2.42", "next_site_eV": 0.28, "neighbours_there_Å": "N 2.33, N 2.38, N 2.42, N 2.45, N 2.52, N 2.61", "guest_moves_Å": 6.9, "film's_largest_move_Å": 1.5, "lesser_sites_passed": 8}, {"top_eV": 2.28, "neighbours_at_the_top_Å": "N 2.12, N 2.37, N 2.49, N 2.55", "next_site_eV": 0.83, "neighbours_there_Å": "N 2.18, N 2.20, N 2.53, N 2.62, N 2.63", "guest_moves_Å": 3.3, "film's_largest_move_Å": 0.5, "lesser_sites_passed": 1}, {"top_eV": 1.84, "neighbours_at_the_top_Å": "N 2.10, N 2.38, N 2.40, N 2.40, N 2.64, B 3.19", "next_site_eV": 0.66, "neighbours_there_Å": "N 2.18, N 2.36, N 2.40, N 2.56, N 2.60", "guest_moves_Å": 3.3, "film's_largest_move_Å": 0.9, "lesser_sites_passed": 1}, {"top_eV": 4.32, "neighbours_at_the_top_Å": "N 2.06, N 2.34, N 2.42, B 2.45, N 2.72, B 2.75", "next_site_eV": 1.49, "neighbours_there_Å": "N 2.12, N 2.39, N 2.46, N 2.54, B 2.60, N 2.68, B 2.74", "guest_moves_Å": 4.2, "film's_largest_move_Å": 0.3}, {"top_eV": 3.14, "neighbours_at_the_top_Å": "N 2.15, N 2.51, B 2.58, N 2.61, B 2.62, B 2.64, N 2.80, N 3.17", "next_site_eV": 1.54, "neighbours_there_Å": "N 2.30, N 2.31, N 2.44, N 2.75, B 2.75, B 2.80, N 2.80, N 2.81", "guest_moves_Å": 6.4, "film's_largest_move_Å": 0.5, "lesser_sites_passed": 2}], "film's_bonds_changed_at_the_end": {"broken": {"B–B": 1, "B–N": 2}, "made": {"B–B": 1, "B–N": 1}}, "lasting_change_in_the_film_eV": 0.0}}, "cell 3": {"search": "12 paths that a learned potential proposed, 400 pulls (44 of them drawing together atoms of the film that had lost a bond) and 10 bands met 120 sites and 55 converged saddles, in 22,071 force calls, of which the last 7,475 gained little or nothing.", "r²SCAN": {"lowest_site": {"film's_bonds_changed": {"broken": {"B–N": 4}, "made": {"B–N": 6, "B–B": 1}}, "neighbours_Å": "N 2.16, N 2.37, N 2.45, N 2.45, N 2.81, N 2.96", "guest's_Bader_charge_e": 2.09, "cell's_moment_μB": 0, "film's_strain_energy_eV": 0.71, "atoms_within_3.6_Å_of_the_guest_xyz": "N 1.23 1.25 1.27; N -0.48 2.10 -0.99; N 2.36 0.17 -0.63; N -1.08 1.08 1.92; B 0.41 1.33 2.36; B 2.29 1.50 0.34; N -1.00 0.32 -2.61; B 0.97 2.22 -1.43; B -1.82 -0.17 2.20; B -1.45 1.58 -2.00; N -2.69 -0.58 1.09; B 2.23 0.40 -2.11; N 1.24 1.37 -2.56; B -2.60 -1.97 0.63; B -1.76 2.35 1.70; N 2.09 2.69 -0.60; B 0.12 0.93 -3.41; B -0.93 3.39 -0.43"}, "highest_top": {"distance_from_the_lowest_site_Å": 5.0, "film's_bonds_changed_since_then": {"broken": {"B–B": 1, "B–N": 3}, "made": {"B–N": 1, "B–B": 1}}, "neighbours_Å": "N 2.18, N 2.36, N 2.55", "guest's_Bader_charge_e": 2.18, "cell's_moment_μB": 0, "lowest_empty_level": {"over_the_film's_valence_edge_eV": 0.84, "share_on_the_guest": 0.48}, "film's_strain_energy_eV": 3.63, "atoms_within_3.6_Å_of_the_guest_xyz": "N 0.21 0.44 2.12; N -0.09 2.32 -0.45; N -0.08 -2.53 -0.32; B -0.68 1.84 -1.81; B -0.06 2.77 1.05; N 0.22 1.23 -2.80; B -0.88 1.32 2.68; B 0.93 -2.96 0.74; B 0.73 -2.81 -1.53; N 1.38 -1.81 -2.40; B 0.91 -0.17 3.28; N -0.79 -0.98 -3.18; B -1.43 -3.13 -0.19; N -1.13 2.58 2.05; N -2.02 1.84 -2.18"}, "hops": [{"top_eV": 1.58, "neighbours_at_the_top_Å": "N 2.16, N 2.37, N 2.44, N 2.48, N 2.91, N 2.92", "next_site_eV": 1.0, "neighbours_there_Å": "N 2.15, N 2.39, N 2.44, N 2.49, N 2.87, N 3.05", "guest_moves_Å": 0.0, "film's_largest_move_Å": 0.8}, {"top_eV": 2.4, "neighbours_at_the_top_Å": "N 2.09, N 2.42, N 2.81, B 2.82, N 2.94", "next_site_eV": 1.58, "neighbours_there_Å": "N 2.15, N 2.25, N 2.40, N 2.87, N 3.13", "guest_moves_Å": 3.4, "film's_largest_move_Å": 0.5, "lesser_sites_passed": 2}, {"top_eV": 3.04, "neighbours_at_the_top_Å": "N 2.18, N 2.36, N 2.55", "next_site_eV": 1.8, "neighbours_there_Å": "N 2.37, N 2.37, N 2.42, B 2.44, N 2.55, B 2.59, N 2.63", "guest_moves_Å": 4.5, "film's_largest_move_Å": 0.5, "lesser_sites_passed": 4}, {"top_eV": 2.92, "neighbours_at_the_top_Å": "N 2.28, N 2.29, B 2.31, N 2.31, N 2.38", "next_site_eV": 2.47, "neighbours_there_Å": "N 2.34, N 2.35, N 2.43, N 2.47, B 2.48, B 2.66, N 2.76", "guest_moves_Å": 3.1, "film's_largest_move_Å": 0.4}], "film's_bonds_changed_at_the_end": {"broken": {"B–B": 1, "B–N": 1}, "made": {"B–N": 1, "B–B": 1}}, "lasting_change_in_the_film_eV": 0.62}}}, "doubts": ["Some of these results are doubtful; see the notes after them."], "notes_on_the_results": {"doubts": ["In cell 3 the guest leaves the film damaged, so a lower way probably exists, which may be a collective one."]}, "run_times": ["further relaxations at one charge, in r²SCAN at the searches' cutoff, in our DFT code, 3 runs (133 atoms): 1,072 to 2,717 s each on 8 vCPUs (AMD EPYC, Intel Xeon).", "a stretch of the search for hops, in r²SCAN at the searches' cutoff, in our DFT code, 10 runs (133 atoms): 322 to 7,905 s each on 16 vCPUs (AMD EPYC, AMD EPYC 9755, Intel Xeon, Intel Xeon 6975P-C).", "searches for saddles and their ends with a learned potential, and not DFT, 6 runs (133 atoms): 346 to 600 s each on one shared H100.", "saddles from proposed paths, in r²SCAN at the searches' cutoff, in our DFT code, 3 runs (133 atoms): 6,521 to 16,029 s each on 8 vCPUs (AMD EPYC, Intel Xeon).", "bands that could complete a lower chain, in r²SCAN at the searches' cutoff, in our DFT code, 2 runs (133 atoms): 51 to 68 s each on one H100.", "single points in r²SCAN, with the search for lower states, in our DFT code, 12 runs (132 to 133 atoms): 89 to 1,761 s each on 8 vCPUs (AMD EPYC 9755, Intel Xeon).", "single points in r²SCAN, then r²SCAN+rVV10, then PBEsol, with the search for lower states, in our DFT code, 7 runs (133 atoms): 119 to 306 s each on 8 vCPUs (AMD EPYC 9755).", "single points in HSE06, then DD-PBE0, with the search for lower states, in our DFT code, 7 runs (133 atoms): 23 to 32 s each on one H100.", "relaxations of the film with the guest taken out, in r²SCAN at the searches' cutoff, in our DFT code, 3 runs (132 atoms): 268 to 1,254 s each on 4 vCPUs (AMD EPYC 9755, Intel Xeon)."]}